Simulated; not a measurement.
{"formula": "UPCl10", "space_group": "P-1", "property": "orbital make-up of the electronic states", "method": {"name": "r²SCAN+rVV10, with Löwdin's projections of the states", "program": "our DFT code", "known_error": "In our tests on 61 crystals, our DFT code and VASP agreed within 0.05 eV on a centre and 1 point on a share nine times in ten, but another choice of orbitals often changes a share by 10 to 60% of itself, and typically moves a centre by 0.1 eV, or by 0.3 for an early metal's d and 0.7 for a metal's p."}, "notes": ["Our DFT code projects the states on free atoms' orbitals, made orthogonal by Löwdin's method, and our own script averages over energy, so counts and shares are approximate.", "A shell's centre is the mean energy of the middle 80% of its filled states, over all its element's atoms, and its marks are the means around their 10% and 90% points. Its count includes its share of the bonds, so a formally empty shell has one too.", "Energies are from the valence-band top, and states are counted down to −12 eV, or −17 for U 6d, P 3p and Cl 3p. A shell may have gaps between its marks, so its centre is a mean and needn't be a level. Weight in a distant band can pull a mark far out, and the centre too.", "In reality the 5f states of U are much changed by spin–orbit coupling and by correlation, which are left out, so their figures are only a rough guide.", "The shares of the highest filled and the lowest empty state are means over any states that are degenerate with them. Those within 0.3 eV can differ, since a flatter band nearby can outweigh that state.", "The rest of the states lies in shells that aren't named, such as most elements' outer s, or in no orbital, as between the atoms. Most metals' empty p shells aren't projected on, so their neighbours' counts and shares take in part of that weight.", "The d shell of U is wide enough to take in part of the neighbours' states, so its weight in the filled states can be too high.", "The remaining notes are on the crystal's structure and ground state.", "A partly filled 5f shell has several states in r²SCAN, and a calculation can end in one that is up to 0.1 eV per atom above the lowest, with another gap and another ranking of the magnetic orders. In our tests against measurement, r²SCAN bound uranium's fluorides and chlorides too strongly, by 0.06 to 0.24 eV per atom, and most at its highest valences.", "The ground state's moments on uranium are the spins alone, without the orbital moments that spin–orbit coupling brings. The real moments on uranium, and their order, may be quite different, or they may vanish.", "r²SCAN puts the filled 5f levels of uranium too high and the empty ones too low, so the real gap may be much wider than r²SCAN's, as it was by 1.5 to 2 eV in our tests of three dioxides.", "With spin–orbit coupling a gap in r²SCAN+rVV10 is usually too narrow, so it needn't be nearer the real one than the gap without.", "r²SCAN+rVV10 can choose the wrong magnetic order, or give one to a crystal that really has none."], "caution": "The crystal's structure or ground state is in some doubt; see the notes after the results.", "values": {"filled_shells": {"U 6d": {"electrons_per_atom": 2.5, "centre_eV": null, "lower_mark_eV": null, "upper_mark_eV": -2.6}, "U 5f": {"electrons_per_atom": 2.7, "centre_eV": -1.3, "lower_mark_eV": -2.3, "upper_mark_eV": 0.0}, "P 3p": {"electrons_per_atom": 1.6, "centre_eV": -7.62, "lower_mark_eV": null, "upper_mark_eV": -6.8}, "Cl 3p": {"electrons_per_atom": 5.2, "centre_eV": -2.99, "lower_mark_eV": -5.9, "upper_mark_eV": -1.5}}, "shares_within_0.3_eV_of_the_valence_band_top_percent": {"U 5f": 99}, "shares_within_0.3_eV_of_the_conduction_band_bottom_percent": {"U 5f": 81, "Cl 3p": 17, "the rest": 2}, "shares_of_the_highest_filled_state_percent": {"U 5f": 100}, "shares_of_the_lowest_empty_state_percent": {"U 5f": 78, "Cl 3p": 19, "the rest": 3}, "other_spins_edge_below_the_valence_band_top_eV": 1.13, "other_spins_edge_above_the_conduction_band_bottom_eV": 0.29, "top_and_bottom_have_opposite_spins": false}, "structure": {"cell": {"a": 6.946, "b": 7.313, "c": 13.542, "alpha": 90.06, "beta": 92.1, "gamma": 105.7}, "sites": [["U", "1a", 0, 0, 0], ["U", "1b", 0, 0, 0.5], ["P", "2i", 0.3754, 0.5882, 0.2601], ["Cl", "2i", 0.1239, 0.2968, 0.6071], ["Cl", "2i", 0.1034, 0.0044, 0.1798], ["Cl", "2i", 0.1154, 0.5223, 0.1906], ["Cl", "2i", 0.1391, 0.8069, 0.6246], ["Cl", "2i", 0.2496, 0.319, 0.9777], ["Cl", "2i", 0.2595, 0.8299, 0.9539], ["Cl", "2i", 0.3321, 0.0843, 0.4186], ["Cl", "2i", 0.3382, 0.5816, 0.402], ["Cl", "2i", 0.4723, 0.1597, 0.778], ["Cl", "2i", 0.4799, 0.5946, 0.7762]], "relaxed_in": "r²SCAN+rVV10", "starting_structure": "a calculated one from the Materials Project"}, "ground_state": {"method": "r²SCAN+rVV10", "program": "our DFT code", "energy_above_hull_meV_per_atom": 0, "magnetic_order": "ferromagnetic", "kind_of_order_is_decided_in_this_method": false}, "notes_on_the_results": {"notes": ["Part of U 6d lies far down, among the s bands, which pull its lower mark down to −14.6 eV, and can pull its centre too, which comes out at −5.45 eV, so neither is given as a value.", "Part of P 3p lies far down, among the s bands, which pull its lower mark down to −7.7 eV, so that isn't given as a value.", "The remaining notes are on the crystal's structure and ground state.", "The magnetic order is undecided, since the lowest states are too close to rank with confidence.", "The gap depends on the order: in r²SCAN+rVV10 and on the same k-points, another state, with opposed spins and no net moment, has a gap that is 0.07 eV wider."]}, "run_times": {"this_property": ["Our DFT code, r²SCAN+rVV10 single point with density of states (24 atoms, 48 k-points, 288-point k-mesh for the density of states, spin-polarised): 4.3 min on 16 vCPUs (AMD EPYC)."]}}